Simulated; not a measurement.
{"material": "amorphous SiO₂/largely crystalline HfO₂ with an oxide layer of Nd, at 3.6×10¹⁴ cations/cm²", "family": "thinner and thicker dipole layers between amorphous silica and largely crystalline hafnia", "design": {"dopant": "Nd", "codopant": null, "share": 50, "cations": 4}, "added_cations_1e14_per_cm2": {"Nd": 3.63}, "method": "Learned potentials made this structure. NEP89 quenched the two films, and PET-MAD relaxed them, and then, with every mass set to 25 u, melted the middle of the stack at 5000 K, held it at 3200 K for 4.5 ps, cooled it to 1400 K in 9 ps and then to 100 K, and relaxed it. r²SCAN in our DFT code at 500 eV (PAW, Γ point, dipole correction) then relaxed it for up to 12 steps, towards 0.12 eV/Å. Atoms tagged 0 stayed where the potentials put them, and those tagged 2 moved as one body. The undoped stacks' and crystalline oxides' values were calculated beforehand in our DFT code, with the same PAW files. A threshold shift is the vacuum step of a blank, which is the same stack with a layer of HfO₂, less this stack's. The learned potential is poor for open 4f shells, so it melted La in place of Nd, and only the DFT relaxation tells the two apart. There Nd is trivalent, with its 4f electrons held in the core, so their levels are left out of the gap. The blank's layer has as many cations as this one. What HSE06 adds to the blank is taken from a blank with eight. No cell was tested for whether bonds still join the silica to the hafnia.", "check_against_measurements": "At this dose the method failed its check. With La, Al and Y, mean shifts from the blank were 0.165 V off, where predicting no shift gives 0.166, though the three came out in the measured order. From the stack with no layer, which wasn't the check's zero, they were 0.05 V off. The measured values were interpolated or scaled from other doses, and the other elements and quantities are unchecked at this one. No measured shift was compared for Nd.", "limits": "There is no silicon channel, gate metal or fixed charge, and the layer was put at the interface by hand. The potentials have no explicit long-range electrostatics. PET-MAD's energies favour large dipoles more than r²SCAN's do, so it probably exaggerates differences between layers. The slab's free faces can set its gap. The melt's height is fixed by an assumed volume for each oxide, which the added thickness mostly repeats.", "note": "This is one small glass. Its step scatters from glass to glass by 0.6 to 1.2 V, depending on the layer, so only the mean of many is a prediction. A state's shares are as our DFT code divides it among the atoms, and another division would give other shares.", "caution": "Some of these results are doubtful; see the notes after them.", "zero_of_the_shifts": "The blank only adds HfO₂ to HfO₂, which should shift nothing, yet its vacuum step lies 0.21 ± 0.05 V from that of the stack with no layer, for an unknown cause. So the zero of these shifts is unsure by about that much, and those from the blank were mostly more negative than the measured ones.", "threshold_shift_of_all_cells_V": {"mean": -0.3, "standard_error": 0.073, "cells": 127, "mean_from_the_stack_with_no_layer": -0.086}, "r2SCAN": {"vacuum_step_hafnia_less_silica_eV": -2.511, "slab_gap_eV": 3.629, "highest_filled_state_shares": {"O": 0.95, "Si": 0.04, "Hf": 0.0, "Nd": 0.01}, "lowest_empty_state_shares": {"O": 0.4, "Si": 0.0, "Hf": 0.6, "Nd": 0.0}, "threshold_shift_V": 0.719, "largest_force_left_eV_per_angstrom": 0.069, "dopants": {"Nd": {"effective_coordination_number": 4.86, "oxygen_bond_angstrom": 2.338, "share_of_its_oxygens_on_Si": 0.42, "share_of_its_oxygens_on_Hf": 0.68}}, "Si_O_Si_bridges": 43, "oxygens_on_one_Si": 10, "O_O_bonds": 0}, "structure_from_the_learned_potentials": {"cell_angstrom": [10.5, 10.5, 28.0], "elements": "O Si O O O O O O O O O O O Si Si Si O O Si Si O O O O Si Si O Si Si O Si O Si O O O O Si O Si Si O O O Si O O O O O Si O O O O O O O Si O Si O Si O O Si Si Si Si O O O O Hf O O O Hf O O O Hf O O Hf O O Hf Hf O O Hf O O O O Hf O O O O Hf Hf O Hf O Hf Hf O Hf O O O Hf O O Hf O O Hf O O O Hf Hf O Hf O O O O Hf Hf O O Hf O O O O O Hf O O O Nd O O Nd Nd O O Nd O", "tags": "1001100011101111001100100000111001101100011111010110100111100001110011001211212221112211222111111221212222212112122211212211211122122112211122211111111111", "positions_angstrom": [[10.31, 2.889, 10.453], [8.002, 7.991, 6.079], [7.133, 3.147, 7.45], [8.191, 6.303, 9.343], [0.881, 5.156, 10.257], [8.863, 3.274, 5.542], [6.727, 7.056, 5.692], [1.797, 2.548, 8.529], [9.185, 4.822, 11.911], [5.133, 6.338, 12.195], [4.557, 8.756, 10.951], [3.029, 1.208, 6.615], [7.012, 7.926, 11.845], [6.571, 1.116, 11.067], [1.157, 2.254, 13.21], [5.585, 7.562, 11.188], [7.755, 9.486, 5.417], [6.931, 1.698, 5.193], [3.688, 5.585, 11.971], [0.214, 8.544, 13.254], [6.109, 5.636, 7.825], [7.339, 0.576, 7.554], [0.97, 9.28, 11.988], [2.779, 5.827, 8.431], [5.842, 5.8, 6.238], [6.678, 1.872, 8.32], [9.803, 2.257, 7.998], [6.895, 0.259, 5.995], [4.188, 9.912, 9.863], [2.754, 6.678, 11.152], [0.019, 4.247, 11.299], [10.271, 7.116, 8.21], [10.006, 3.238, 6.679], [9.149, 8.874, 12.892], [3.442, 5.001, 13.444], [5.298, 10.439, 5.997], [6.516, 4.564, 10.355], [9.728, 2.611, 15.368], [10.113, 4.796, 7.125], [2.876, 5.554, 6.831], [8.895, 7.682, 8.869], [7.234, 1.913, 9.822], [10.39, 1.754, 14.125], [5.197, 0.55, 10.435], [8.236, 8.947, 11.573], [1.46, 1.282, 11.994], [8.03, 8.326, 7.664], [3.482, 4.484, 10.752], [1.516, 6.285, 6.246], [0.545, 6.989, 13.325], [1.328, 0.016, 11.019], [4.183, 9.732, 8.163], [6.446, 2.013, 12.386], [0.881, 2.665, 6.03], [4.234, 6.1, 6.107], [9.002, 8.65, 10.168], [0.488, 9.111, 14.79], [2.684, 10.273, 10.222], [2.424, 5.536, 9.981], [3.01, 3.944, 6.638], [10.464, 6.344, 6.786], [6.355, 4.455, 5.423], [4.367, 0.51, 7.201], [0.914, 3.78, 12.639], [0.353, 0.505, 9.788], [6.67, 5.742, 9.315], [2.219, 2.569, 6.949], [7.271, 3.165, 5.837], [0.351, 2.034, 9.205], [5.729, 7.01, 9.718], [9.401, 7.14, 5.78], [5.075, 1.674, 8.103], [3.874, 7.002, 15.205], [9.204, 10.152, 22.379], [1.646, 7.024, 16.753], [1.869, 9.539, 17.599], [5.704, 8.689, 20.985], [9.346, 5.973, 18.595], [2.204, 0.912, 20.799], [2.205, 3.437, 20.987], [7.455, 0.946, 22.755], [7.657, 8.658, 17.404], [6.71, 5.312, 14.829], [6.093, 2.091, 16.887], [7.453, 7.57, 21.275], [3.953, 6.196, 22.746], [9.564, 9.735, 17.797], [3.796, 2.138, 15.458], [2.205, 10.154, 22.38], [3.955, 9.004, 22.806], [9.202, 0.906, 20.796], [5.802, 1.173, 18.643], [3.582, 5.072, 18.706], [7.228, 10.267, 18.535], [3.153, 4.14, 16.221], [5.581, 5.001, 17.118], [7.082, 3.867, 16.319], [3.955, 0.946, 22.75], [2.205, 8.687, 20.988], [4.302, 10.348, 18.326], [5.705, 6.163, 20.794], [2.123, 6.562, 18.668], [3.954, 2.321, 21.28], [9.204, 3.432, 20.99], [5.704, 4.906, 22.376], [7.451, 3.756, 22.805], [3.953, 7.573, 21.277], [2.426, 3.608, 18.057], [7.453, 9.004, 22.802], [0.341, 8.597, 16.7], [8.337, 4.573, 17.676], [0.456, 3.753, 22.805], [5.817, 7.763, 17.322], [5.705, 10.155, 22.379], [9.206, 8.683, 20.987], [0.452, 6.194, 22.755], [9.167, 1.062, 18.562], [9.242, 7.267, 17.01], [9.208, 6.156, 20.794], [2.453, 0.579, 18.696], [2.199, 6.161, 20.796], [3.955, 3.756, 22.805], [5.317, 3.212, 14.762], [4.73, 5.273, 15.165], [0.454, 7.567, 21.28], [0.869, 4.882, 18.458], [5.484, 6.298, 18.632], [7.281, 9.477, 15.702], [0.455, 9.003, 22.807], [7.454, 6.197, 22.747], [8.203, 2.973, 14.795], [2.204, 4.905, 22.378], [7.453, 2.319, 21.281], [0.37, 7.42, 19.179], [3.899, 7.521, 19.124], [0.455, 2.318, 21.279], [5.704, 3.438, 20.985], [9.3, 1.753, 16.688], [0.578, 1.802, 19.064], [2.506, 1.756, 17.06], [5.707, 0.912, 20.798], [9.204, 4.904, 22.379], [0.452, 0.944, 22.751], [7.553, 2.197, 19.204], [2.466, 2.319, 14.106], [7.116, 4.336, 12.524], [3.81, 2.284, 19.162], [7.564, 10.419, 11.572], [1.403, 5.486, 14.71], [4.02, 8.905, 16.349], [4.591, 0.343, 15.104], [0.13, 3.878, 15.692], [6.834, 0.82, 14.549], [7.519, 7.039, 19.086]]}, "structure_after_r2SCAN": {"cell_angstrom": [10.5, 10.5, 28.0], "elements": "O Si O O O O O O O O O O O Si Si Si O O Si Si O O O O Si Si O Si Si O Si O Si O O O O Si O Si Si O O O Si O O O O O Si O O O O O O O Si O Si O Si O O Si Si Si Si O O O O Hf O O O Hf O O O Hf O O Hf O O Hf Hf O O Hf O O O O Hf O O O O Hf Hf O Hf O Hf Hf O Hf O O O Hf O O Hf O O Hf O O O Hf Hf O Hf O O O O Hf Hf O O Hf O O O O O Hf O O O Nd O O Nd Nd O O Nd O", "tags": "1001100011101111001100100000111001101100011111010110100111100001110011001211212221112211222111111221212222212112122211212211211122122112211122211111111111", "positions_angstrom": [[10.298, 3.016, 10.422], [8.002, 7.991, 6.079], [7.133, 3.147, 7.45], [8.207, 6.292, 9.334], [0.791, 5.325, 10.172], [8.863, 3.274, 5.542], [6.727, 7.056, 5.692], [1.797, 2.548, 8.529], [9.106, 4.965, 11.83], [5.126, 6.411, 12.133], [4.484, 8.79, 10.938], [3.029, 1.208, 6.615], [6.972, 8.095, 11.866], [6.62, 1.19, 11.039], [1.205, 2.533, 13.072], [5.595, 7.667, 11.155], [7.755, 9.486, 5.417], [6.931, 1.698, 5.193], [3.629, 5.742, 11.907], [0.259, 8.785, 13.184], [6.109, 5.636, 7.825], [7.339, 0.576, 7.554], [1.045, 9.48, 11.944], [2.779, 5.827, 8.431], [5.842, 5.8, 6.238], [6.678, 1.872, 8.32], [9.803, 2.257, 7.998], [6.895, 0.259, 5.995], [4.204, 9.967, 9.846], [2.725, 6.814, 11.05], [-0.056, 4.415, 11.217], [10.271, 7.116, 8.21], [10.006, 3.238, 6.679], [9.188, 8.991, 12.836], [3.349, 5.327, 13.426], [5.298, 10.439, 5.997], [6.408, 4.645, 10.339], [9.732, 2.972, 15.123], [10.113, 4.796, 7.125], [2.876, 5.554, 6.831], [8.895, 7.682, 8.869], [7.26, 1.994, 9.8], [10.42, 2.043, 13.971], [5.283, 0.538, 10.424], [8.245, 9.051, 11.55], [1.567, 1.507, 11.92], [8.03, 8.326, 7.664], [3.364, 4.565, 10.788], [1.516, 6.285, 6.246], [0.612, 7.251, 13.318], [1.394, 0.208, 10.985], [4.183, 9.732, 8.163], [6.46, 2.136, 12.325], [0.881, 2.665, 6.03], [4.234, 6.1, 6.107], [8.98, 8.67, 10.152], [0.544, 9.51, 14.64], [2.74, 10.474, 10.175], [2.353, 5.615, 9.956], [3.01, 3.944, 6.638], [10.464, 6.344, 6.786], [6.355, 4.455, 5.423], [4.367, 0.51, 7.201], [0.918, 4.047, 12.528], [0.336, 0.603, 9.815], [6.665, 5.8, 9.302], [2.219, 2.569, 6.949], [7.271, 3.165, 5.837], [0.341, 2.112, 9.207], [5.819, 7.149, 9.682], [9.401, 7.14, 5.78], [5.075, 1.674, 8.103], [4.093, 7.507, 14.966], [9.347, 10.679, 22.128], [1.8, 7.458, 16.502], [2.068, 9.981, 17.353], [5.847, 9.216, 20.735], [9.484, 6.461, 18.372], [2.347, 1.439, 20.548], [2.348, 3.964, 20.736], [7.598, 1.473, 22.504], [7.801, 9.141, 17.167], [6.848, 5.726, 14.617], [6.166, 2.589, 16.623], [7.596, 8.097, 21.024], [4.096, 6.724, 22.496], [9.725, 10.215, 17.608], [3.896, 2.625, 15.264], [2.348, 10.681, 22.129], [4.098, 9.532, 22.556], [9.345, 1.433, 20.545], [5.93, 1.682, 18.396], [3.716, 5.562, 18.496], [7.369, 10.789, 18.268], [3.267, 4.609, 16.053], [5.7, 5.484, 16.881], [7.214, 4.371, 16.105], [4.098, 1.473, 22.499], [2.348, 9.214, 20.737], [4.448, 10.845, 18.111], [5.848, 6.69, 20.543], [2.279, 7.054, 18.417], [4.097, 2.848, 21.029], [9.347, 3.959, 20.74], [5.848, 5.433, 22.125], [7.594, 4.283, 22.554], [4.096, 8.1, 21.026], [2.546, 4.08, 17.891], [7.596, 9.531, 22.551], [0.481, 9.035, 16.531], [8.426, 5.092, 17.489], [0.599, 4.28, 22.554], [5.946, 8.28, 17.114], [5.848, 10.682, 22.128], [9.349, 9.21, 20.736], [0.595, 6.721, 22.504], [9.28, 1.535, 18.339], [9.377, 7.729, 16.792], [9.351, 6.683, 20.544], [2.598, 1.04, 18.452], [2.342, 6.688, 20.546], [4.098, 4.283, 22.554], [5.384, 3.674, 14.452], [4.845, 5.759, 14.926], [0.597, 8.094, 21.03], [0.985, 5.385, 18.222], [5.631, 6.8, 18.382], [7.441, 9.897, 15.465], [0.598, 9.53, 22.556], [7.597, 6.724, 22.496], [8.213, 3.33, 14.543], [2.347, 5.432, 22.128], [7.596, 2.846, 21.03], [0.53, 7.943, 18.921], [4.039, 8.025, 18.872], [0.598, 2.845, 21.028], [5.847, 3.966, 20.734], [9.268, 2.178, 16.466], [0.711, 2.332, 18.83], [2.616, 2.243, 16.875], [5.85, 1.44, 20.547], [9.348, 5.431, 22.128], [0.595, 1.471, 22.5], [7.67, 2.716, 18.959], [2.481, 2.649, 14.012], [7.061, 4.468, 12.46], [3.968, 2.78, 18.932], [7.664, 10.557, 11.543], [1.455, 5.797, 14.674], [4.146, 9.377, 16.158], [4.662, 0.798, 15.0], [0.08, 4.254, 15.486], [6.859, 1.292, 14.478], [7.658, 7.558, 18.862]]}, "notes_on_the_results": {"known_limit": "Where our DFT code holds a lanthanide's 4f shell in the core, it uses pslibrary's PAW files with an added f projector. That projector was set by agreement with VASP, so a repeat in VASP isn't wholly independent. "}, "run_times": ["melt and quench of 2 cells with the learned potential PET-MAD, 64 runs (154 atoms): 2,499 to 5,071 s each on 4 vCPUs (AMD EPYC, Intel Xeon).", "r²SCAN relaxation in our DFT code, 127 runs (154 atoms): 107 to 627 s each on 16 vCPUs (AMD EPYC, Intel Xeon).", "HSE06 single point in our DFT code, 4 runs (154 atoms): 523 to 857 s each on 16 vCPUs (AMD EPYC, Intel Xeon)."]}